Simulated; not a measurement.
{"formula": "Y3Rh2IrIn3", "space_group": "P-62m", "property": "plasma frequency and Fermi velocity", "method": {"name": "r²SCAN", "program": "The DFT code and BoltzTraP2 26.3.1", "known_error": "In our tests on 28 metals, its plasma frequencies missed the measured ones by 13% in the median and were mostly too high, most of all in the magnets Fe and FeSn, at 1.7 and 2.6 times the measured."}, "notes": ["BoltzTraP2 interpolated the bands from 108 irreducible k-points. The sums over the Fermi surface are at 300 K, without spin–orbit coupling. The plasma frequency is Drude's, unscreened. All electrons are taken to have one mean free path λ, which isn't calculated. Correlations that make electrons heavier are left out."], "values": {"plasma_frequency_eV": 3.12, "rms_fermi_velocity_1e5_m_per_s": 3.63, "resistivity_times_mean_free_path_1e-16_ohm_m2": 19.8, "lowest_plasma_frequency_eV": 2.56, "highest_plasma_frequency_eV": 4.02, "resistivity_times_mean_free_path_along_best_axis_1e-16_ohm_m2": 12.3, "resistivity_times_mean_free_path_along_worst_axis_1e-16_ohm_m2": 28.5}, "structure": {"cell": {"a": 7.463, "c": 3.964}, "sites": [["Y", "3f", 0.4041, 0, 0], ["Rh", "2d", "1/3", "2/3", 0.5], ["Ir", "1a", 0, 0, 0], ["In", "3g", 0.7427, 0, 0.5]], "relaxed_in": "r²SCAN", "starting_structure": "a calculated one from the Open Quantum Materials Database"}, "ground_state": {"method": "r²SCAN", "program": "dft", "energy_above_hull_meV_per_atom": 21, "magnetic_order": "none"}, "notes_on_the_results": {"notes": ["The plasma frequency is 2.56 eV in the ab plane and 4.02 along c, with a root mean square of 3.12. On their own k-mesh, these sums have 0.60 states per eV and atom at the Fermi level.", "The resistivity times λ is 28.5 × 10⁻¹⁶ Ω m² in the ab plane and 12.3 along c, with a harmonic mean of 19.8."]}, "run_times": {"this_property": ["r²SCAN single point with band energies, 2 runs (9 atoms, 270 k-points): 26 s (bands at 56 k-points) and 34 s (bands at 108 k-points) on 4 vCPUs (AMD EPYC).", "r²SCAN single point with band energies (9 atoms, 270 k-points, bands at 320 k-points): 23 s on 16 vCPUs (AMD EPYC).", "BoltzTraP2, band interpolation and Boltzmann transport, 2 runs (9 atoms, 6 bands): 4 s (56 irreducible k-points) and 4 s (108 irreducible k-points) on 4 vCPUs (AMD EPYC).", "Together these used 11 vCPU-minutes."]}}